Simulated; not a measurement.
{"formula": "ReB4", "space_group": "P6_3/mmc", "property": "relaxed structure and ground state", "method": {"name": "LDA", "program": "dft", "in_general": "The crystal is relaxed with density functional theory in a plane-wave PAW code, using LDA, the local density approximation, with spin. DFT starts from a learned potential's guess (PET-MAD or PET-OMat) where that lies near the starting structure, and from the starting structure too where the guess goes far. A few collinear magnetic orders are tried wherever a moment survives, and the relaxation keeps the starting symmetry unless such an order lowers it. All this is at 0 K, for perfectly ordered crystals, without zero-point energy, spin–orbit coupling, a Hubbard U or long-range dispersion forces.", "caveats": ["Its PAW files were made for PBE, and in tests two programs' LDA formation energies typically differed by 0.01 eV per atom, and by 0.02 in oxides."]}, "structure": {"cell": {"a": 2.896, "c": 10.72}, "sites": [["Re", "2c", "1/3", "2/3", 0.25], ["B", "4f", "1/3", "2/3", 0.0418], ["B", "4f", "1/3", "2/3", 0.6153]], "relaxed_in": "LDA", "starting_structure": "a guess, made by putting its elements into the structure of WB4 from the Open Quantum Materials Database", "before_relaxation": {"space_group": "P6_3/mmc", "cell": {"a": 2.951, "c": 10.999}, "sites": [["Re", "2c", "1/3", "2/3", 0.25], ["B", "4f", "1/3", "2/3", 0.0454], ["B", "4f", "1/3", "2/3", 0.6109]]}}, "values": {"volume_Å3_per_atom": 7.79, "density_g_per_cm3": 9.79, "formation_energy_eV_per_atom": -0.221, "band_gap_eV": 0.0, "magnetic_order": "none"}, "notes_on_the_results": {"notes": ["Relaxed ReB₄: space group P6_3/mmc, 10 atoms in the primitive cell, 7.79 Å³ per atom, 9.79 g/cm³", "Neighbours: Re has 8 B (6 at 2.21 and 2 at 2.23 Å) and 6 Re at 2.90 Å. B1 has 7 B (1 at 1.68, 3 at 1.85 and 3 at 1.90 Å) and 1 Re at 2.23 Å. B2 has 4 B (1 at 1.68 and 3 at 1.85 Å) and 3 Re at 2.21 Å.", "Formation energy: −0.221 eV per atom, from hcp Re (space group P6_3/mmc) and α-rhombohedral B (space group R-3m).", "Magnetism: no moments survive from a start with parallel spins.", "Band gap (LDA): none, so it is a metal. The density of states at the Fermi level, averaged over about 0.1 eV, is 0.19 per eV per atom."]}, "run_times": {"this_calculation": ["The learned potential PET-MAD, first guess at the structure, which DFT may not use (10 atoms): 10 s on 4 vCPUs (AMD EPYC).", "LDA single point, 4 runs (10 atoms): from 4 s (192 k-points, spin-polarised) to 6 s (1,445 k-points) on 4 vCPUs (AMD EPYC), summing to 18 s.", "LDA relaxation (10 atoms, 676 k-points, 6 steps): 7 s on 4 vCPUs (AMD EPYC).", "LDA relaxation (10 atoms, 1,445 k-points, 5 steps): 4 s on 16 vCPUs (AMD EPYC).", "LDA single point with band energies (10 atoms, 784 k-points, bands at 244 k-points): 8 s on 4 vCPUs (AMD EPYC).", "Together these used 3.9 vCPU-minutes."]}}